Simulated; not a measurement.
{"formula": "CsBe2GaF8", "space_group": "R-3m", "property": "refractive index and optical absorption", "method": {"name": "r²SCAN by independent particles, moved to HSE06's gap, without excitons, local fields, phonons or spin–orbit coupling", "program": "dft", "known_error": "In our tests on 54 crystals with direct gaps over 1.2 eV, it missed the refractive index measured below the gap by 3% on average, while Abbe numbers were about a quarter too high, and absorption near the edge was often only half the measured."}, "notes": ["The onsets rest on HSE06's gap, which is too narrow in such halides, and leave out excitons, which lower a real edge and so take back part of that error. In our tests on five, that gap lay from 1.5 eV under the measured edge of absorption to 0.3 above it.", "The remaining notes are on the crystal's structure and ground state.", "The gap of a halide in r²SCAN is typically 25 to 35% too narrow, by our tests."], "caution": "Some of these results are doubtful; see the notes after them.", "values": {"refractive_index_at_long_wavelengths": 1.37, "electronic_permittivity": 1.87, "refractive_index_at_589_nm": 1.37, "refractive_index_at_589_nm_by_polarisation": {"across c": 1.37, "along c": 1.38}, "birefringence_at_long_wavelengths": 0.003, "birefringence_at_589_nm": 0.003, "abbe_number": 110, "onset_of_direct_absorption_at_1_per_μm_eV": 8.56, "onset_above_band_gap_eV": 0.18, "onset_of_direct_absorption_at_10_per_μm_eV": 9.82, "direct_absorption_at_589_nm_per_μm": 0, "efficiency_of_an_ideal_solar_cell_0.5_μm_thick_by_direct_absorption_percent": 0.0}, "structure": {"cell": {"a": 5.16, "c": 24.427}, "sites": [["Cs", "3a", 0, 0, 0], ["Be", "6c", 0, 0, 0.2353], ["Ga", "3b", 0, 0, 0.5], ["F", "6c", 0, 0, 0.2959], ["F", "18h", 0.1637, 0.8363, 0.2121]], "relaxed_in": "r²SCAN", "starting_structure": "a calculated one from the Alexandria database"}, "ground_state": {"method": "r²SCAN", "program": "dft", "energy_above_hull_meV_per_atom": 25, "magnetic_order": "none"}, "notes_on_the_results": {"notes": ["Every transition is moved up by 1.41 eV, which makes the least direct gap 8.51 eV, as in HSE06. The band gap in HSE06 is 8.38 eV, and without phonons nothing is absorbed between the two.", "The transition across r²SCAN's least direct gap, at Γ, is weak: its Kane energy 2|p|²/m is 0.84 eV, as a mean over polarisations (1.3 across c and 0.00 along c). That is summed over the 2 transitions within about 0.03 eV of the lowest. The first transition at that point whose mean Kane energy is 1 eV or more lies 0.96 eV higher.", "Some polarisation reaches 1 per μm at 8.53 eV, and at 9.02 eV all of them do, a spread of 0.49 eV. By axis, it is first reached at 8.53 eV across c and 9.02 eV along c.", "Up to 16 eV, the mean ε₂, smoothed by 0.1 eV, has 5 peaks, of which the lowest in energy and the most prominent are 0.70 at 11.1 eV, 1.0 at 12.3 eV, 1.4 at 14.3 eV and 2.4 at 15.6 eV.", "Spin–orbit coupling, which is left out, narrows the band gap by 0.05 eV, and may move the onsets by as much."]}, "run_times": {"this_property": ["HSE06 single point (12 atoms, 32 k-points): 10 s on 16 vCPUs (Intel Xeon).", "r²SCAN single point with independent-particle optics (12 atoms, 108 k-points, 86 bands, k·p interpolation between the k-points): 30 s on 4 vCPUs (Intel Xeon).", "r²SCAN single point with independent-particle optics (12 atoms, 108 k-points, 1 k-point for the optics, 29 empty bands): 12 s on 4 vCPUs (Intel Xeon).", "Together these used 5.5 vCPU-minutes."]}}